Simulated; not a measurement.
{"formula": "CoNiAs2", "space_group": "P-3m1", "property": "plasma frequency and Fermi velocity", "method": {"name": "r²SCAN", "program": "The DFT code and BoltzTraP2 26.3.1", "known_error": "In our tests on 28 metals, its plasma frequencies missed the measured ones by 13% in the median and were mostly too high, most of all in the magnets Fe and FeSn, at 1.7 and 2.6 times the measured."}, "notes": ["BoltzTraP2 interpolated the bands from 3659 irreducible k-points. The sums over the Fermi surface are at 300 K, without spin–orbit coupling, averaged over magnetic domains. The plasma frequency is Drude's, unscreened. All electrons are taken to have one mean free path λ, which isn't calculated. Correlations that make electrons heavier are left out.", "These are the figures of the magnetic order that is given, and can change much with that order.", "The remaining notes are on the crystal's structure and ground state.", "r²SCAN puts the magnetic metals Cr, Fe and Co too low in energy beside many of their compounds, so one that has been made can seem unstable, most of all where that element is among its competing phases."], "caution": "The crystal's structure or ground state is in some doubt; see the notes after the results.", "structure": {"cell": {"a": 3.571, "c": 4.99}, "sites": [["Co", "1a", 0, 0, 0], ["Ni", "1b", 0, 0, 0.5], ["As", "2d", "1/3", "2/3", 0.2415]], "relaxed_in": "r²SCAN", "starting_structure": "a calculated one from the Materials Project"}, "values": {"plasma_frequency_eV": 5.02, "rms_fermi_velocity_1e5_m_per_s": 4.87, "resistivity_times_mean_free_path_1e-16_ohm_m2": 10.1, "lowest_plasma_frequency_eV": 4.78, "highest_plasma_frequency_eV": 5.14, "resistivity_times_mean_free_path_along_best_axis_1e-16_ohm_m2": 9.58, "resistivity_times_mean_free_path_along_worst_axis_1e-16_ohm_m2": 11.3}, "ground_state": {"method": "r²SCAN", "program": "dft", "energy_above_hull_meV_per_atom": 43, "magnetic_order": "antiferromagnetic", "kind_of_order_is_decided_in_this_method": false}, "notes_on_the_results": {"notes": ["The plasma frequency is 5.14 eV in the ab plane and 4.78 along c, with a root mean square of 5.02. On their own k-mesh, these sums have 0.56 states per eV and atom at the Fermi level.", "The resistivity times λ is 9.58 × 10⁻¹⁶ Ω m² in the ab plane and 11.3 along c, with a harmonic mean of 10.1.", "The remaining notes are on the crystal's structure and ground state.", "The magnetic order is undecided, since the lowest states are too close to rank with confidence. DFT often gives a metal weak moments that the real one lacks, so this one's may not be real."]}, "run_times": {"this_property": ["r²SCAN single point with band energies, 12 runs (8 atoms, 2,250 k-points, spin-polarised): from 41 s (bands at 189 k-points) to 63 s (bands at 320 k-points) on 16 vCPUs (AMD EPYC), summing to 10 min.", "BoltzTraP2, band interpolation and Boltzmann transport, 3 runs (8 atoms, 16 bands): from 10 s (189 irreducible k-points) to 18 s (1,330 irreducible k-points) on 4 vCPUs (AMD EPYC), summing to 38 s.", "BoltzTraP2, band interpolation and Boltzmann transport (8 atoms, 16 bands, 3,659 irreducible k-points): 76 s on 32 vCPUs (AMD EPYC).", "Together these used 3.5 vCPU-hours."]}}